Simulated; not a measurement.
{"series": "Responses to fields and strains: Wurtzites with 4 B on cation sites, in a cell of 48 formula units, as a film at -2% strain", "what_changes": "the host", "about": "These values are gathered from the members' own records, and the series may have further members that aren't given here. A pair of members is compared in the methods that have both. The methods disagree on it if two put it in opposite orders, each by more than any stated margin, and it's otherwise too close to tell if one is within that margin. Signs are counted likewise. A percentage is null where the mean size is within the margin. Agreement between methods doesn't show that they're right.", "quantities": [{"quantity": "the wurtzite phase's static permittivity along c", "methods_and_checks": [{"for": ["AlN", "Al0.75Sc0.25N", "Al0.67Sc0.33N"], "about": "DFT, for one domain at 0 K, from structures that the learned potential PET-MAD proposed. Each functional has its own relaxations. Against measurements, the static permittivity of stress-free cells in r²SCAN+rVV10 had errors of −35 to +15% (9 values) in AlN and its alloys."}, {"for": ["GaN"], "about": "DFT, for one domain at 0 K, from structures that the learned potential PET-MAD proposed. Each functional has its own relaxations. Against measurements, the static permittivity of stress-free cells in r²SCAN+rVV10 had errors of +0 to +1% (2 values) in GaN."}], "members": [{"member": "AlN", "r²SCAN+rVV10": 9.4, "r²SCAN": 9.46, "PBEsol": 9.87, "LDA": 9.57}, {"member": "GaN", "r²SCAN+rVV10": 10.87, "r²SCAN": 11.04, "PBEsol": 11.3, "LDA": 10.78}, {"member": "Al0.75Sc0.25N", "r²SCAN+rVV10": 11.34, "r²SCAN": 11.37, "PBEsol": 12.12, "LDA": 11.92}, {"member": "Al0.67Sc0.33N", "r²SCAN+rVV10": 14.63, "r²SCAN": 14.28, "PBEsol": 15.8, "LDA": 16.57}], "agreement": {"margin": 0.05, "all methods": {"on_each_member's_sign": {"agree": 4, "disagree": 0}, "on_each_pair's_order": {"agree": 6, "disagree": 0}}, "r²SCAN against r²SCAN+rVV10": {"on_each_member's_sign": {"agree": 4, "disagree": 0}, "on_each_pair's_order": {"agree": 6, "disagree": 0}, "mean_difference": -0.0225, "mean_absolute_difference_as_percent_of_the_mean_size": 1.3, "mean_absolute_difference_in_changes_between_members_as_percent_of_their_mean_size": 9.8}, "PBEsol against r²SCAN+rVV10": {"on_each_member's_sign": {"agree": 4, "disagree": 0}, "on_each_pair's_order": {"agree": 6, "disagree": 0}, "mean_difference": 0.712, "mean_absolute_difference_as_percent_of_the_mean_size": 6.2, "mean_absolute_difference_in_changes_between_members_as_percent_of_their_mean_size": 15.7}, "LDA against r²SCAN+rVV10": {"on_each_member's_sign": {"agree": 4, "disagree": 0}, "on_each_pair's_order": {"agree": 6, "disagree": 0}, "mean_difference": 0.65, "mean_absolute_difference_as_percent_of_the_mean_size": 6.0, "mean_absolute_difference_in_changes_between_members_as_percent_of_their_mean_size": 40.2}}}, {"quantity": "the wurtzite phase's e33, in C/m²", "methods_and_checks": [{"for": ["AlN", "Al0.75Sc0.25N", "Al0.67Sc0.33N"], "about": "DFT, for one domain at 0 K, from structures that the learned potential PET-MAD proposed. Each functional has its own relaxations. Against measurements, the constants e of stress-free cells in r²SCAN+rVV10 had errors of −13 to +24% (14 values) in AlN and its alloys."}, {"for": ["GaN"], "about": "DFT, for one domain at 0 K, from structures that the learned potential PET-MAD proposed. Each functional has its own relaxations. This quantity wasn't checked against measurements in GaN."}], "members": [{"member": "AlN", "r²SCAN+rVV10": 0.93, "r²SCAN": 0.87, "PBEsol": 1.08, "LDA": 1.15}, {"member": "GaN", "r²SCAN+rVV10": 0.25, "r²SCAN": 0.14, "PBEsol": 0.33, "LDA": 0.42}, {"member": "Al0.75Sc0.25N", "r²SCAN+rVV10": 1.71, "r²SCAN": 1.63, "PBEsol": 1.82, "LDA": 1.96}, {"member": "Al0.67Sc0.33N", "r²SCAN+rVV10": 1.58, "r²SCAN": 1.61, "PBEsol": 1.7, "LDA": 1.58}], "agreement": {"margin": 0.015, "all methods": {"on_each_member's_sign": {"agree": 4, "disagree": 0}, "on_each_pair's_order": {"agree": 6, "disagree": 0}}, "r²SCAN against r²SCAN+rVV10": {"on_each_member's_sign": {"agree": 4, "disagree": 0}, "on_each_pair's_order": {"agree": 6, "disagree": 0}, "mean_difference": -0.055, "mean_absolute_difference_as_percent_of_the_mean_size": 6.3, "mean_absolute_difference_in_changes_between_members_as_percent_of_their_mean_size": 8.7}, "PBEsol against r²SCAN+rVV10": {"on_each_member's_sign": {"agree": 4, "disagree": 0}, "on_each_pair's_order": {"agree": 6, "disagree": 0}, "mean_difference": 0.115, "mean_absolute_difference_as_percent_of_the_mean_size": 10.3, "mean_absolute_difference_in_changes_between_members_as_percent_of_their_mean_size": 4.4}, "LDA against r²SCAN+rVV10": {"on_each_member's_sign": {"agree": 4, "disagree": 0}, "on_each_pair's_order": {"agree": 6, "disagree": 0}, "mean_difference": 0.16, "mean_absolute_difference_as_percent_of_the_mean_size": 14.3, "mean_absolute_difference_in_changes_between_members_as_percent_of_their_mean_size": 15.9}}}, {"quantity": "the wurtzite phase's d33 with its plane clamped, in pm/V", "methods_and_checks": [{"for": ["AlN", "Al0.75Sc0.25N", "Al0.67Sc0.33N"], "about": "DFT, for one domain at 0 K, from structures that the learned potential PET-MAD proposed. Each functional has its own relaxations. Against measurements, the constants d of stress-free cells in r²SCAN+rVV10 had errors of −22 to +28% (9 values) in AlN and its alloys."}, {"for": ["GaN"], "about": "DFT, for one domain at 0 K, from structures that the learned potential PET-MAD proposed. Each functional has its own relaxations. This quantity wasn't checked against measurements in GaN."}], "members": [{"member": "AlN", "r²SCAN+rVV10": 2.08, "r²SCAN": 1.96, "PBEsol": 2.56, "LDA": 2.61}, {"member": "GaN", "r²SCAN+rVV10": 0.55, "r²SCAN": 0.31, "PBEsol": 0.75, "LDA": 0.89}, {"member": "Al0.75Sc0.25N", "r²SCAN+rVV10": 5.82, "r²SCAN": 5.5, "PBEsol": 6.79, "LDA": 7.13}, {"member": "Al0.67Sc0.33N", "r²SCAN+rVV10": 6.84, "r²SCAN": 6.88, "PBEsol": 8.17, "LDA": 7.63}], "agreement": {"margin": 0.05, "all methods": {"on_each_member's_sign": {"agree": 4, "disagree": 0}, "on_each_pair's_order": {"agree": 6, "disagree": 0}}, "r²SCAN against r²SCAN+rVV10": {"on_each_member's_sign": {"agree": 4, "disagree": 0}, "on_each_pair's_order": {"agree": 6, "disagree": 0}, "mean_difference": -0.16, "mean_absolute_difference_as_percent_of_the_mean_size": 4.7, "mean_absolute_difference_in_changes_between_members_as_percent_of_their_mean_size": 5.3}, "PBEsol against r²SCAN+rVV10": {"on_each_member's_sign": {"agree": 4, "disagree": 0}, "on_each_pair's_order": {"agree": 6, "disagree": 0}, "mean_difference": 0.745, "mean_absolute_difference_as_percent_of_the_mean_size": 19.5, "mean_absolute_difference_in_changes_between_members_as_percent_of_their_mean_size": 17.2}, "LDA against r²SCAN+rVV10": {"on_each_member's_sign": {"agree": 4, "disagree": 0}, "on_each_pair's_order": {"agree": 6, "disagree": 0}, "mean_difference": 0.742, "mean_absolute_difference_as_percent_of_the_mean_size": 19.4, "mean_absolute_difference_in_changes_between_members_as_percent_of_their_mean_size": 14.0}}}, {"quantity": "the wurtzite phase's thickness coupling kt², in %", "methods_and_checks": [{"for": ["AlN", "Al0.75Sc0.25N", "Al0.67Sc0.33N"], "about": "DFT, for one domain at 0 K, from structures that the learned potential PET-MAD proposed. Each functional has its own relaxations. Against measurements, the coupling of stress-free cells in r²SCAN+rVV10 had errors of −4 to +94% (7 values) in AlN and its alloys."}, {"for": ["GaN"], "about": "DFT, for one domain at 0 K, from structures that the learned potential PET-MAD proposed. Each functional has its own relaxations. This quantity wasn't checked against measurements in GaN."}], "members": [{"member": "AlN", "r²SCAN+rVV10": 2.3, "r²SCAN": 2.0, "PBEsol": 3.1, "LDA": 3.4}, {"member": "GaN", "r²SCAN+rVV10": 0.1, "r²SCAN": 0.0, "PBEsol": 0.2, "LDA": 0.4}, {"member": "Al0.75Sc0.25N", "r²SCAN+rVV10": 9.0, "r²SCAN": 8.2, "PBEsol": 10.3, "LDA": 11.7}, {"member": "Al0.67Sc0.33N", "r²SCAN+rVV10": 7.7, "r²SCAN": 8.1, "PBEsol": 9.0, "LDA": 7.6}], "agreement": {"margin": 0.15, "all methods": {"on_each_member's_sign": {"agree": 3, "disagree": 0, "too_close_to_tell": 1}, "on_each_pair's_order": {"agree": 5, "disagree": 0, "too_close_to_tell": 1}}, "r²SCAN against r²SCAN+rVV10": {"on_each_member's_sign": {"agree": 3, "disagree": 0, "too_close_to_tell": 1}, "on_each_pair's_order": {"agree": 5, "disagree": 0, "too_close_to_tell": 1}, "mean_difference": -0.2, "mean_absolute_difference_as_percent_of_the_mean_size": 8.4, "mean_absolute_difference_in_changes_between_members_as_percent_of_their_mean_size": 11.8}, "PBEsol against r²SCAN+rVV10": {"on_each_member's_sign": {"agree": 3, "disagree": 0, "too_close_to_tell": 1}, "on_each_pair's_order": {"agree": 6, "disagree": 0}, "mean_difference": 0.875, "mean_absolute_difference_as_percent_of_the_mean_size": 18.3, "mean_absolute_difference_in_changes_between_members_as_percent_of_their_mean_size": 12.8}, "LDA against r²SCAN+rVV10": {"on_each_member's_sign": {"agree": 3, "disagree": 0, "too_close_to_tell": 1}, "on_each_pair's_order": {"agree": 6, "disagree": 0}, "mean_difference": 1.0, "mean_absolute_difference_as_percent_of_the_mean_size": 22.0, "mean_absolute_difference_in_changes_between_members_as_percent_of_their_mean_size": 28.7}}}, {"quantity": "the wurtzite phase's C33, in GPa", "methods_and_checks": [{"for": ["AlN", "Al0.75Sc0.25N", "Al0.67Sc0.33N"], "about": "DFT, for one domain at 0 K, from structures that the learned potential PET-MAD proposed. Each functional has its own relaxations. Against measurements, the stiffness of stress-free cells in r²SCAN+rVV10 had errors of −16 to +14% (19 values) in AlN and its alloys."}, {"for": ["GaN"], "about": "DFT, for one domain at 0 K, from structures that the learned potential PET-MAD proposed. Each functional has its own relaxations. Against measurements, the stiffness of stress-free cells in r²SCAN+rVV10 had errors of −2 to +5% (5 values) in GaN."}], "members": [{"member": "AlN", "r²SCAN+rVV10": 448.0, "r²SCAN": 445.0, "PBEsol": 421.0, "LDA": 443.0}, {"member": "GaN", "r²SCAN+rVV10": 451.0, "r²SCAN": 441.0, "PBEsol": 434.0, "LDA": 466.0}, {"member": "Al0.75Sc0.25N", "r²SCAN+rVV10": 294.0, "r²SCAN": 296.0, "PBEsol": 268.0, "LDA": 275.0}, {"member": "Al0.67Sc0.33N", "r²SCAN+rVV10": 231.0, "r²SCAN": 234.0, "PBEsol": 208.0, "LDA": 207.0}], "agreement": {"margin": 1.5, "all methods": {"on_each_member's_sign": {"agree": 4, "disagree": 0}, "on_each_pair's_order": {"agree": 5, "disagree": 1}}, "r²SCAN against r²SCAN+rVV10": {"on_each_member's_sign": {"agree": 4, "disagree": 0}, "on_each_pair's_order": {"agree": 5, "disagree": 1}, "mean_difference": -2.0, "mean_absolute_difference_as_percent_of_the_mean_size": 1.3, "mean_absolute_difference_in_changes_between_members_as_percent_of_their_mean_size": 5.4}, "PBEsol against r²SCAN+rVV10": {"on_each_member's_sign": {"agree": 4, "disagree": 0}, "on_each_pair's_order": {"agree": 6, "disagree": 0}, "mean_difference": -23.2, "mean_absolute_difference_as_percent_of_the_mean_size": 6.5, "mean_absolute_difference_in_changes_between_members_as_percent_of_their_mean_size": 4.1}, "LDA against r²SCAN+rVV10": {"on_each_member's_sign": {"agree": 4, "disagree": 0}, "on_each_pair's_order": {"agree": 6, "disagree": 0}, "mean_difference": -8.25, "mean_absolute_difference_as_percent_of_the_mean_size": 4.4, "mean_absolute_difference_in_changes_between_members_as_percent_of_their_mean_size": 16.1}}}]}